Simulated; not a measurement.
{"formula": "SrHfN2", "space_group": "P4/nmm", "property": "lattice thermal conductivity", "of": {"temperature_K": 300}, "method": {"name": "the phonons' Boltzmann equation with three-phonon, four-phonon and isotope scattering, and wave-like tunnelling between branches, on forces from r²SCAN", "program": "The DFT code, phono3py 4.13 and FourPhonon 1.3, with our own scripts for the force constants", "known_error": "In our test of r²SCAN near 300 K on 44 crystals that are bonded in three dimensions, it lay typically 13% above single crystals' measured values and 50% above polycrystals', and one in ten was off by a factor of 2."}, "notes": ["The crystal is taken as perfectly ordered, and any mixing of its elements on one kind of site, as in a solid solution, would usually lower the conductivity, and greatly if their masses differ widely.", "The conductivity is a mean over directions, for the perfect lattice as it is at 0 K, whether or not that survives to this temperature.", "The force constants were fitted to the forces in 90 randomly displaced supercells, with Born charges found by perturbation theory with r²SCAN.", "The strongest bonds set the cubic forces' share, which says little of a loosely held atom.", "The carriers' medians are weighted by the heat that each mode carries, and that of the free path needn't be the product of the other two. These medians follow whichever modes still carry the heat, so more scattering can raise them.", "Branches are counted from the lowest at each wavevector.", "The phonons' mesh has 1,183 wavevectors, and a listed mode's share of the heat is that of all its equivalent wavevectors together. The modes nearest Γ also stand for the longer waves that the mesh misses, so their shares, and those of the lowest frequencies, depend on the mesh. The four-phonon rates are sampled at random, so the lifetime and share of a mode that is scattered mostly that way can be far off.", "Tunnelling between branches is in the conductivity, and is left out of the shares of the heat and of the medians.", "Wavevectors q are in the reciprocal axes of the conventional cell.", "The values leave out spin–orbit coupling.", "The remaining notes are on the crystal's structure and ground state.", "The gap in r²SCAN is typically 20 to 30% too narrow, by our tests."], "values": {"conductivity_W_per_m_K": 6.5, "conductivity_by_axis_W_per_m_K": {"a": 6.9, "b": 6.9, "c": 5.6}, "isotopically_pure_conductivity_W_per_m_K": 6.5, "conductivity_in_100_nm_grains_W_per_m_K": 5.0, "conductivity_by_axis_within_one_100_nm_grain_W_per_m_K": {"a": 5.4, "b": 5.4, "c": 4.1}, "frequency_below_which_heat_is_carried_in_100_nm_grains_cm-1": {"50%": 101, "90%": 466}, "percent_of_heat_by_the_lowest_three_branches_in_100_nm_grains": 45, "lattice_thermal_diffusivity_mm2_per_s": 3.2, "isochoric_heat_capacity_MJ_per_m3_K": 2.02, "heat_carriers": {"median_free_path_nm": 14, "median_speed_km_per_s": 2.6, "median_lifetime_ps": 6.3, "percent_of_heat_capacity_that_carries_half_the_heat": 3.8}, "frequency_below_which_heat_is_carried_cm-1": {"50%": 75, "90%": 415}, "percent_of_heat_by_frequency_cm-1": {"0 to 100": 60, "100 to 200": 18, "200 to 300": 5, "300 to 400": 6, "400 to 500": 4, "500 to 600": 4, "over 600": 2}, "percent_of_heat_by_branch": {"1": 24, "2": 14, "3": 18, "4": 3, "5": 2, "6": 1, "7 to 24": 38}, "modes_that_carry_the_most_heat": [{"branch": 3, "at": "q = (1/13, 0, 1/7)", "equivalent_wavevectors": 8, "frequency_cm-1": 42, "speed_km_per_s": 4.7, "lifetime_ps": 27, "percent_of_heat": 3.1}, {"branch": 3, "at": "q = (1/13, 0, 0)", "equivalent_wavevectors": 4, "frequency_cm-1": 30, "speed_km_per_s": 4.6, "lifetime_ps": 40, "percent_of_heat": 2.7}, {"branch": 1, "at": "q = (1/13, 0, 0)", "equivalent_wavevectors": 4, "frequency_cm-1": 17, "speed_km_per_s": 2.8, "lifetime_ps": 92, "percent_of_heat": 2.2}, {"branch": 3, "at": "q = (0, 0, 1/7)", "equivalent_wavevectors": 2, "frequency_cm-1": 29, "speed_km_per_s": 4.9, "lifetime_ps": 64, "percent_of_heat": 2.2}, {"branch": 1, "at": "q = (1/13, 0, 1/7)", "equivalent_wavevectors": 8, "frequency_cm-1": 21, "speed_km_per_s": 2.4, "lifetime_ps": 47, "percent_of_heat": 1.5}, {"branch": 3, "at": "q = (1/13, 1/13, 1/7)", "equivalent_wavevectors": 8, "frequency_cm-1": 57, "speed_km_per_s": 5.0, "lifetime_ps": 10, "percent_of_heat": 1.3}, {"branch": 2, "at": "q = (1/13, 0, 1/7)", "equivalent_wavevectors": 8, "frequency_cm-1": 28, "speed_km_per_s": 3.3, "lifetime_ps": 22, "percent_of_heat": 1.2}, {"branch": 3, "at": "q = (1/13, 1/13, 0)", "equivalent_wavevectors": 4, "frequency_cm-1": 51, "speed_km_per_s": 5.4, "lifetime_ps": 16, "percent_of_heat": 1.2}], "heat_capacity_weighted_anharmonic_linewidth_percent_of_frequency": 2.2, "cubic_forces_at_classical_thermal_displacements_percent_of_harmonic": 13, "four_phonon_percent_of_heat_carrying_phonons_scattering": 16, "tunnelling_percent_of_conductivity": 3}, "structure": {"origin_choice": 2, "cell": {"a": 4.027, "c": 8.218}, "sites": [["Sr", "2c", 0.25, 0.25, 0.3574], ["Hf", "2c", 0.25, 0.25, 0.9072], ["N", "2a", 0.75, 0.25, 0], ["N", "2c", 0.25, 0.25, 0.6651]], "relaxed_in": "r²SCAN", "starting_structure": "a calculated one from the Open Quantum Materials Database"}, "ground_state": {"method": "r²SCAN", "program": "dft", "energy_above_hull_meV_per_atom": 0, "magnetic_order": "none"}, "notes_on_the_results": {"notes": ["The conductivity would be 22% higher without four-phonon scattering, and 2% lower in the relaxation-time approximation.", "Our own correction for the longest sound waves, which phono3py's mesh samples poorly, gives 8% of the conductivity.", "The grains' walls are taken to scatter every phonon. The conductivity in grains includes 0.21 W/(m K) of tunnelling, which was calculated again with the walls' scattering added to the modes' widths. The values by axis within one grain include tunnelling.", "Tunnelling isn't calculated again for the mean values without four-phonon scattering and with one isotope of each element, but is held at 0.21 W/(m K).", "By the fitted force constants, the lowest optical mode at Γ is 78 cm⁻¹, moving the atoms mostly perpendicular to c, with 70% of its kinetic energy on Sr and 25% on Hf; and the lowest mode of the waves that double the cell, at Z, is 45 cm⁻¹, moving the atoms mostly perpendicular to c, with 86% of its kinetic energy on Hf and 12% on N. A mode can be low because its atoms are heavy, so these shares needn't show which atom is held most loosely.", "A separate calculation of its harmonic spectrum, by frozen waves, found no imaginary mode at its own wavevectors."]}, "run_times": {"this_property": ["Drawing of randomly displaced supercells: 1 s on 4 vCPUs (AMD EPYC).", "r²SCAN single point, 80 runs: from 13 s (24 atoms, 12 k-points) to 33 s (40 atoms, 2×2×2 k-mesh) on 4 vCPUs (AMD EPYC), summing to 30 min.", "r²SCAN single point, 14 runs: from 9 s (40 atoms, 12 k-points) to 21 s (40 atoms, 3×3×3 k-mesh) on 16 vCPUs (AMD EPYC), summing to 3.0 min.", "r²SCAN DFPT permittivity and Born charges with their ground state (8 atoms, 128 k-points, further k-points of its own for the field's response): 74 s on 4 vCPUs (AMD EPYC).", "phono3py and FourPhonon, phonon Boltzmann transport with three-phonon scattering and randomly sampled four-phonon processes, after a fit of force constants to given forces (8 atoms, 1,183 three-phonon q-points): 2.7 min on 16 vCPUs (AMD EPYC).", "Together these used 3.6 vCPU-hours."]}}